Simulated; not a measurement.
{"formula": "K3Ca2H7", "space_group": "I4/mmm", "property": "relaxed structure and formation energy", "method": {"name": "r²SCAN", "program": "dft", "known_error": "On compounds other than oxides and halides in our tests, it missed measured formation enthalpies by 0.06 eV per atom and volumes by 1.6% on average. Its competing phases and elements may have used any of our builds. Put on one zero, their energies agreed within 0.13 meV per atom in nine of ten, but about one magnetic run in fifty ended in another state."}, "notes": ["A learned potential took the relaxation's first steps, and DFT finished it. No distortion of lower symmetry was looked for, except any that an order of spins or orbitals brings, so the crystal may be unstable against one.", "The hull is built from a list of measured and predicted phases of these elements, in the same method. Most of those were relaxed by a learned potential and then loosely by DFT, which in a few left the potential's cell as it was.", "The formation energy leaves out zero-point energy, which matters with so much hydrogen.", "A label such as K1 counts that element's sites, in the structure's order.", "The formation energy is relative to bcc K, fcc Ca and H₂ molecules.", "Our list of phases has no other structure of this formula, so none was compared.", "The gap in r²SCAN is typically 20 to 30% too narrow, by our tests."], "values": {"formation_energy_eV_per_atom": -0.45, "energy_above_hull_meV_per_atom": 32, "cohesive_energy_eV_per_atom": 2.37, "band_gap_eV": 3.71, "gap_is_direct": false, "least_direct_gap_eV": 3.77, "density_g_per_cm3": 1.51, "volume_Å3_per_atom": 18.78, "magnetic_order": "none", "dimensions_of_bonding": 3, "is_polar": false, "nearest_neighbours_Å": {"Ca–H": 2.21, "K–H": 2.68}, "neighbours": {"K1": "12 H at 3.13 Å [KH₁₂ cuboctahedron]", "K2": "9 H (1 at 2.68, 4 at 3.04 and 4 at 3.14 Å)", "Ca": "6 H (4 at 2.21, 1 at 2.24 and 1 at 2.27 Å) [CaH₆ octahedron]", "H1": "2 Ca at 2.24 Å (180° apart) and 4 K at 3.13 Å", "H2": "1 Ca at 2.27 Å and 5 K (1 at 2.68 and 4 at 3.14 Å)", "H3": "2 Ca at 2.21 Å (179° apart) and 4 K (2 at 3.04 and 2 at 3.13 Å)"}, "shortest_distances_of_other_pairs_Å": {"K–Ca": 3.75}, "lowest_mixture_of_other_formulas": [{"formula": "CaH2", "space_group": "Pnma", "share_of_atoms": 0.5, "formation_energy_eV_per_atom": -0.673, "structure_is_from": "the Materials Project"}, {"formula": "KH", "space_group": "Fm-3m", "share_of_atoms": 0.5, "formation_energy_eV_per_atom": -0.292, "structure_is_from": "the Materials Project"}], "energy_above_that_mixture_meV_per_atom": 32}, "structure": {"cell": {"a": 4.427, "c": 23}, "sites": [["K", "2a", 0, 0, 0], ["K", "4e", 0, 0, 0.1872], ["Ca", "4e", 0, 0, 0.4024], ["H", "2b", 0, 0, 0.5], ["H", "4e", 0, 0, 0.3036], ["H", "8g", 0, 0.5, 0.0964]], "relaxed_in": "r²SCAN", "before_relaxation": {"source": "a calculated one, made by putting other elements into a structure from the Materials Project or the Crystallography Open Database and relaxing it with the learned potential PET-OMat", "space_group": "I4/mmm", "cell": {"a": 4.47, "c": 22.937}, "sites": [["K", "2a", 0, 0, 0], ["K", "4e", 0, 0, 0.1875], ["Ca", "4e", 0, 0, 0.402], ["H", "2b", 0, 0, 0.5], ["H", "4e", 0, 0, 0.303], ["H", "8g", 0, 0.5, 0.0971]]}}, "notes_on_the_results": {"notes": ["Through its 6 H, Ca shares corners with 5 Ca (Ca–H–Ca 179 to 180°). That count leaves out K.", "No moments survive from a start with parallel spins.", "The band gap is indirect, from a point near k = (0.38, 0, 1) to the zone-boundary point k = (0.5, 0.5, 0.5). The least direct gap lies at the zone-boundary point k = (0.5, 0.5, 0.5). Here k is in the reciprocal axes of the conventional cell."]}, "run_times": {"relaxation_and_ground_state": ["The learned potential PET-MAD, first guess at the structure, which DFT may not use (12 atoms): 15 s on 4 vCPUs (AMD EPYC).", "r²SCAN single point, 2 runs (12 atoms): 6 s (49 k-points, spin-polarised) and 6 s (243 k-points) on 4 vCPUs (AMD EPYC).", "r²SCAN relaxation (12 atoms, 49 k-points, 4 steps): 10 s on 4 vCPUs (Intel Xeon Platinum 8488C).", "r²SCAN single point with band energies (12 atoms, 49 k-points, bands at 48 k-points): 3 s on one H100 GPU.", "r²SCAN single point with band energies, 2 runs (12 atoms, 49 k-points): 4 s (bands at 10 k-points) and 10 s (bands at 39 k-points) on 4 vCPUs (Intel Xeon 6975P-C).", "Together these used 3.4 vCPU-minutes and 3 s of an H100."]}}